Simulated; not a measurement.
{"material": "amorphous Mg₆₀Ni₂₁Al₁₉", "family": "amorphous metals", "design": {"base": "Mg", "second": "Al", "second_percent": 19, "third": "Ni", "third_percent": 21, "fourth": null, "fourth_percent": 0}, "nominal_atomic_percent": {"Al": 19.0, "Mg": 60.0, "Ni": 21.0}, "method": "The learned potential PET-MAD-S 1.6 cooled 6 melts of about 100 atoms (starting temperature 1400 to 1700 K) at 15 to 18 K/ps, with its pressure corrected to DFT's, to 45% of their starting temperature, and then to 300 K in a few ps. r²SCAN then relaxed each glass's atoms and volume at 0 K. So fast a quench leaves more disorder than a real glass has, and the composition may really crystallise or unmix. VASP then calculated the cells in r²SCAN at one k-point, without spin. A cell counts as relaxed if no force is over 0.15 eV/Å. For the moduli, our DFT code relaxed the atoms of each cell further, to a tolerance of 0.01 eV/Å, in r²SCAN at one k-point, at VASP's volume and with spin treated as in VASP. In the cells that gave moduli, no atom moved by more than 0.06 Å. Our DFT code then relaxed the atoms again under each of six strains, at ±1%. A cell gives no moduli if an atom then moves by over 0.15 Å. The cells that stay elastic may be stiffer than the others. A standard error from two or three cells can be far too small. One k-point is coarse for a metal, so a finer mesh could move the moduli either way. The moduli are Voigt's averages, an upper bound. Neighbours are counted within the mean of their solid-angle shells, and their means are over the atoms. The mean bond length averages each kind of bond's median. The formation energy is from the elements' crystals and molecules, whose runs had their own cutoff and k-meshes, with no correction.", "check_against_measurements": {"summary": "Against measurements on amorphous metals, this method's mean error, and its root-mean-square error in a change, were: density 3% high and 9% (31 cases); Young's modulus 9% low and 17% (58 cases, and 2 with no value). Over amorphous materials of all sorts, they were 1% high and 2% for 50 bond lengths, and 1% high and 13% for 53 coordination numbers. No formation energy or thermal conductivity was compared. Magnetisations were compared almost only for alloys rich in Fe, Co and Ni. The spins start parallel, so a dilute alloy can keep a moment here and really be no ferromagnet, as Co₄₅Y₅₅ did, with 0.12 T. Moduli for which DFT relaxed the atoms under strain, as here, weren't compared with measurements. In those that were, a learned potential proposed how the atoms shift, which relaxes them less fully, and so gives stiffer values. So this record's method is probably further below measured moduli, on average, than that comparison shows.", "properties": {"density": {"bar": "missed, with an error in a change of 9%, against a bar of 5.5% and 80% for predicting no change", "least_change_taken_as_resolved": "10%"}, "Young's modulus": {"bar": "unchecked", "least_change_taken_as_resolved": "22%"}}}, "known_limit": "The mean bond length averages each kind of bond's median length, by their numbers. So it isn't a true mean, and can't show a tail of long bonds.", "density_g_per_cm3": {"mean": 2.937, "standard_error": 0.014, "cells": 6}, "youngs_modulus_gpa": {"mean": 60.703, "standard_error": 3.531, "cells": 3}, "mean_coordination": {"mean": 12.02, "standard_error": 0.032, "cells": 6}, "mean_bond_length_angstrom": {"mean": 2.917, "standard_error": 0.003, "cells": 6}, "formation_energy_ev_per_atom": {"mean": -0.11, "standard_error": 0.001, "cells": 6}, "reuss_lower_bound_on_youngs_modulus_gpa": 52.396, "neighbours": {"Al": {"Al": {"number": 2.158, "median_distance_angstrom": 2.821}, "Mg": {"number": 6.228, "median_distance_angstrom": 2.963}, "Ni": {"number": 3.421, "median_distance_angstrom": 2.436}}, "Mg": {"Al": {"number": 1.972, "median_distance_angstrom": 2.963}, "Mg": {"number": 8.628, "median_distance_angstrom": 3.138}, "Ni": {"number": 2.011, "median_distance_angstrom": 2.711}}, "Ni": {"Al": {"number": 3.095, "median_distance_angstrom": 2.436}, "Mg": {"number": 5.746, "median_distance_angstrom": 2.711}, "Ni": {"number": 1.683, "median_distance_angstrom": 2.675}}}, "notes_on_the_results": {"remarks": ["Cell 3 gave no elastic constants. An atom moved by over 0.15 Å under a strain of 1%, which doesn't count as elastic.", "Cell 4 gave no elastic constants. An atom moved by over 0.15 Å under a strain of 1%, which doesn't count as elastic.", "Cell 6 gave no elastic constants. An atom moved by over 0.15 Å under a strain of 1%, which doesn't count as elastic."]}, "run_times": ["tight r²SCAN relaxation in our DFT code, 6 runs (98 to 102 atoms): 20 to 59 s each on 16 vCPUs (AMD EPYC, Intel Xeon).", "r²SCAN relaxations in our DFT code at a strain of each sign, 22 runs (98 to 102 atoms): 46 to 94 s each on 16 vCPUs (AMD EPYC, Intel Xeon)."]}